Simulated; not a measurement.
{"formula": "CaYbI4", "space_group": "C2/m", "property": "spin–orbit splittings at the band edges", "method": {"name": "r²SCAN with spin–orbit coupling", "program": "dft", "known_error": "In our tests on 11 semiconductors with no atom heavier than tellurium, r²SCAN's split-off energies were typically 5% under the measured ones (in Carrier and Wei, arXiv:cond-mat/0403409), while its gaps are usually too narrow, and its spin splittings have had only one test against measurement (Sakano et al., arXiv:1205.3005)."}, "notes": ["The bands, and so the gap, were made self-consistent with spin–orbit coupling, with no atom moved.", "The crystal has an inversion, which with time reversal keeps every level twofold, so no band's spins are split.", "Coordinates of k are in the reciprocal axes of the conventional cell.", "The remaining notes are on the crystal's structure and ground state.", "r²SCAN binds trivalent Yb too weakly, by about 0.6 eV for each Yb atom beyond its usual error, and divalent YbCl₂ by 0.4, in our tests against measurement.", "r²SCAN puts ytterbium's filled 4f states too high, so the real gap may be much wider than r²SCAN's.", "The ground state's two gaps alone don't show whether spin–orbit coupling has inverted the bands.", "With spin–orbit coupling a gap in r²SCAN+rVV10 is usually too narrow, unless the bands are inverted, so it needn't be nearer the real one than the gap without."], "structure": {"cell": {"a": 15.936, "b": 4.435, "c": 7.684, "beta": 118.84}, "sites": [["Ca", "2a", 0, 0, 0], ["Yb", "2d", 0, 0.5, 0.5], ["I", "4i", 0.1275, 0, 0.4624], ["I", "4i", 0.3725, 0, 0.0407]], "relaxed_in": "r²SCAN+rVV10", "starting_structure": "a calculated one from the Open Quantum Materials Database"}, "values": {"r²SCAN_gap_without_the_coupling_eV": 0.93, "r²SCAN_gap_with_the_coupling_eV": 0.44, "valence_top_at": "Γ", "conduction_bottom_at": "zone-boundary point k = (0.5, 0.5, −0.5)", "valence_spin_splitting_meV": 0, "valence_spin_splitting_coefficient_α_eV_Å": 0, "conduction_spin_splitting_meV": 0, "conduction_spin_splitting_coefficient_α_eV_Å": 0}, "ground_state": {"method": "r²SCAN+rVV10", "program": "dft", "energy_above_hull_meV_per_atom": 0, "magnetic_order": "none"}, "notes_on_the_results": {"notes": ["Without the coupling, neither edge is a threefold level that lies clear of the other bands, so no split-off energy is given."]}, "run_times": {"this_property": ["r²SCAN single point, 2 runs (6 atoms): 7 s (45 k-points) and 15 s (200 k-points) on 4 vCPUs (Intel Xeon).", "r²SCAN single point with band energies (6 atoms, 96 k-points, bands at 157 k-points): 6 s on 16 vCPUs (AMD EPYC).", "r²SCAN single point with band energies (6 atoms, 96 k-points, bands at 32 k-points): 26 s on 4 vCPUs (Intel Xeon).", "r²SCAN+SOC single point with band energies (6 atoms, 60 k-points, with a search for the band edges over many further k-points): 27 s on 16 vCPUs (Intel Xeon).", "Together these used 12 vCPU-minutes."]}}